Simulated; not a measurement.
{"formula": "KAg2PS4", "space_group": "I-42m", "property": "an insulator's quasiparticle gap, with spin–orbit coupling", "method": {"name": "G₀W₀ with spin–orbit coupling, starting from the crystal as relaxed in r²SCAN", "program": "dft", "run_in": "G₀W₀ with spin–orbit coupling", "as_run": ["G₀W₀ from r²SCAN, by the DFT code, on the structure that r²SCAN relaxed in the DFT code, with the screening's full dependence on frequency and without phonons. Each band edge is then moved as spin–orbit coupling moves it in r²SCAN."], "by_quantity": ["band gap, least direct gap: G₀W₀ from r²SCAN, plus r²SCAN's shift by spin–orbit coupling"], "in_general": "One step of many-body perturbation theory corrects the band edges, usually r²SCAN's. With elements beyond Ni, each then moves as spin–orbit coupling moves it in r²SCAN. Excitons and phonons are left out. On 23 heavy-atom crystals it missed measured gaps by 0.2 eV on average and 0.9 at worst, mostly too wide. Beyond those, CsF's was 0.8 too narrow. Those tests extrapolated the basis, where this calculation takes the DFT code's correction for it, and their errors needn't hold where compact d or f levels form a band edge. The DFT code calculates the quasiparticle levels, and r²SCAN's with and without the coupling. Our own scripts extrapolate the first in k-points, apply the DFT code's correction for the incomplete basis, interpolate them onto the crystal's denser bands, and add the coupling's effect.", "caveats": ["No parameter was fitted to measurement, but r²SCAN is G₀W₀'s usual start here because it came nearest to measured gaps in tests, which may have included this crystal."]}, "notes": ["G₀W₀ from r²SCAN, by the DFT code, on the structure that r²SCAN relaxed in the DFT code, with the screening's full dependence on frequency and without phonons. Each band edge is then moved as spin–orbit coupling moves it in r²SCAN."], "caution": "Some of these results are doubtful; see the notes after them.", "structure": {"cell": {"a": 6.632, "c": 8.247}, "sites": [["K", "2a", 0, 0, 0], ["Ag", "4d", 0, 0.5, 0.25], ["P", "2b", 0, 0, 0.5], ["S", "8i", 0.1813, 0.1813, 0.3601]], "relaxed_in": "r²SCAN", "starting_structure": "a measured one from the Crystallography Open Database"}, "values": {"band_gap_by_G₀W₀_plus_r²SCAN's_shift_by_spin–orbit_coupling_in_eV": 2.65, "least_direct_gap_by_G₀W₀_plus_r²SCAN's_shift_by_spin–orbit_coupling_in_eV": 3.34, "excess_of_the_least_direct_gap_over_the_band_gap_by_G₀W₀_plus_r²SCAN's_shift_by_spin–orbit_coupling_in_eV": 0.69}, "notes_on_the_results": {"notes": ["Band gap in G₀W₀, with spin–orbit coupling: 2.65 eV, indirect, from the zone-boundary point k = (0, 0, 1) to Γ. The least direct gap is 3.34 eV, at the zone-boundary point k = (0, 0, 1). Here k is in the reciprocal axes of the conventional cell. Without the coupling the band gap is 2.66 eV. The steps and the error that follow are of that gap.", "In r²SCAN, G₀W₀'s two edge states lie 1.61 eV apart. With bare exact exchange in place of r²SCAN's exchange and correlation they would lie 8.7 eV apart, so screening takes back 6.1 eV. The quasiparticles' weights Z are 0.77 at the top and 0.80 at the bottom.", "Convergence: 32 k-points, with the screening and the empty bands cut off at 100 eV, give an unconverged 2.31 eV between the final edge states. Extrapolating the mesh, from 16 and 32 points, changes that by 0.00 eV. The DFT code's own correction for the incomplete basis, taken from two further runs on that finer mesh, one without it and one with it and with the program's own choice of bands and screening cutoff, changes those states' separation by +0.35 eV. The numerical error is about ±0.25 eV, mostly from the basis. That error's share from the basis isn't measured for this crystal, but is taken as 40% of the correction, and at least 0.25 eV.", "The compact d levels of Ag converge very slowly with the basis in GW, so where they form a band edge, the gap rests on the DFT code's correction for that basis, and may be off by a few tenths of an eV."], "on_the_method": {"caveats": ["The compact d levels of Ag converge very slowly with the basis in GW, so where they form a band edge, the gap rests on the DFT code's correction for that basis, and may be off by a few tenths of an eV.", "The numerical error is about ±0.25 eV, mostly from the basis. That error's share from the basis isn't measured for this crystal, but is taken as 40% of the correction, and at least 0.25 eV."], "uncertainty_of_the_calculation": {"band gap": "0.25 eV"}}}, "run_times": {"this_calculation": ["G₀W₀@r²SCAN quasiparticle energies with their ground state, 2 runs (8 atoms, 450 bands, 100 eV screening cutoff): 11 s (16 k-points) and 20 s (32 k-points) on 4 vCPUs (AMD EPYC).", "G₀W₀@r²SCAN quasiparticle energies without the basis correction, with their ground state (8 atoms, 32 k-points, 450 bands, 100 eV screening cutoff): 82 s on 4 vCPUs (Intel Xeon).", "G₀W₀@r²SCAN quasiparticle energies with the basis correction, with their ground state (8 atoms, 32 k-points, 270 bands, 101 eV screening cutoff): 76 s on 4 vCPUs (Intel Xeon).", "r²SCAN single point with band energies (8 atoms, 75 k-points, bands at 5 k-points): 7 s on 4 vCPUs (Intel Xeon).", "r²SCAN+SOC single point with band energies (8 atoms, 75 k-points, with a search for the band edges over many further k-points): 7 s on 16 vCPUs (AMD EPYC).", "Together these used 15 vCPU-minutes."]}}